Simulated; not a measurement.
{"formula": "Rb3Nb2AsSe11", "space_group": "Cc", "property": "relaxed structure and ground state", "method": {"name": "revPBE+D3", "program": "dft", "in_general": "The crystal is relaxed with density functional theory in a plane-wave PAW code, using revPBE+D3, with spin. That is revPBE, a GGA functional, with the D3(BJ) correction for dispersion forces. DFT starts from a learned potential's guess (PET-MAD or PET-OMat) where that lies near the starting structure, and from the starting structure too where the guess goes far. A few collinear magnetic orders are tried wherever a moment survives, and the relaxation keeps the starting symmetry unless such an order lowers it. All this is at 0 K, for perfectly ordered crystals, without zero-point energy, spin–orbit coupling or a Hubbard U."}, "structure": {"cell": {"a": 14.905, "b": 13.031, "c": 9.896, "beta": 99.36}, "sites": [["Rb", "4a", 0, 0.0695, 0], ["Rb", "4a", 0.1102, 0.422, 0.7536], ["Rb", "4a", 0.2468, 0.0781, 0.6645], ["Nb", "4a", 0.2002, 0.2285, 0.2687], ["Nb", "4a", 0.3798, 0.2977, 0.0785], ["As", "4a", 0.4657, 0.1613, 0.8098], ["Se", "4a", 0.034, 0.1695, 0.6644], ["Se", "4a", 0.0859, 0.3151, 0.0761], ["Se", "4a", 0.1181, 0.3424, 0.4317], ["Se", "4a", 0.1268, 0.0788, 0.3294], ["Se", "4a", 0.2031, 0.2074, 0.0052], ["Se", "4a", 0.2931, 0.4693, 0.0234], ["Se", "4a", 0.3052, 0.4071, 0.2507], ["Se", "4a", 0.3328, 0.2505, 0.4772], ["Se", "4a", 0.3695, 0.1583, 0.2838], ["Se", "4a", 0.3942, 0.3263, 0.8182], ["Se", "4a", 0.3878, 0.0989, -0.0019]], "relaxed_in": "revPBE+D3", "starting_structure": "a measured one from the Crystallography Open Database", "before_relaxation": {"space_group": "Cc", "cell": {"a": 15.111, "b": 13.242, "c": 10.041, "beta": 99.77}, "sites": [["Rb", "4a", 0, 0.0679, 0], ["Rb", "4a", 0.1149, 0.4234, 0.7541], ["Rb", "4a", 0.2502, 0.0785, 0.6734], ["Nb", "4a", 0.2013, 0.2259, 0.2726], ["Nb", "4a", 0.3851, 0.2929, 0.0881], ["As", "4a", 0.4683, 0.157, 0.822], ["Se", "4a", 0.0344, 0.1689, 0.6731], ["Se", "4a", 0.0906, 0.3072, 0.0764], ["Se", "4a", 0.1208, 0.3407, 0.4305], ["Se", "4a", 0.131, 0.0796, 0.3308], ["Se", "4a", 0.2054, 0.2043, 0.0143], ["Se", "4a", 0.2986, 0.4602, 0.025], ["Se", "4a", 0.3064, 0.4039, 0.2467], ["Se", "4a", 0.3319, 0.2492, 0.4788], ["Se", "4a", 0.3697, 0.1599, 0.2932], ["Se", "4a", 0.3976, 0.3171, 0.8299], ["Se", "4a", 0.4001, 0.0993, 0.0108]]}}, "values": {"volume_Å3_per_atom": 27.89, "density_g_per_cm3": 4.85, "formation_energy_eV_per_atom": -0.687, "band_gap_eV": 1.14, "least_direct_gap_eV": 1.22, "magnetic_order": "none"}, "measured": ["Measured at an unlisted temperature: a = 15.111 Å, b = 13.242 Å, c = 10.041 Å and β = 99.77° (Do and Kanatzidis, Journal of Alloys and Compounds 381, 41, 2004; COD 1536471). The relaxed volume is 4.2% smaller. In the measured cell, the relaxed fractional coordinates put every atom within 0.15 Å of its measured place. One Se atom's nearest Se in the measured crystal lies at 2.37 Å, and in the relaxed one those two lie 2.43 Å apart. Either the calculation or the measurement may be at fault, since published coordinates are often much less sure than the cell."], "notes_on_the_results": {"notes": ["Relaxed Rb₃Nb₂AsSe₁₁: space group Cc, 34 atoms in the primitive cell, 27.89 Å³ per atom, 4.85 g/cm³", "Neighbours: Rb1 has 11 Se at 3.35 to 3.98 Å [1 more Se at 4.43 Å]. Rb2 and Rb3 have 10 Se at 3.30 to 4.06 Å and 1 As at 3.52 to 3.88 Å [more Se from 4.08 Å]. Nb1 has 7 Se at 2.36 to 2.83 Å [distorted NbSe₇ pentagonal bipyramid]. Nb2 has 7 Se at 2.36 to 2.87 Å [distorted NbSe₇ pentagonal bipyramid]. As has 3 Se (1 at 2.39, 1 at 2.41 and 1 at 2.49 Å) and 2 Rb at 3.52 and 3.88 Å. Se1 and Se4 have 1 Nb at 2.36 Å and 4 Rb at 3.31 to 3.68 Å. Se2 has 1 Se at 2.43 Å, 1 Nb at 2.60 Å (Se–Se–Nb 63°) and 3 Rb (1 at 3.48, 1 at 3.55 and 1 at 3.84 Å). Se3 has 1 As at 2.39 Å, 1 Nb at 2.63 Å (As–Se–Nb 100°) and 2 Rb at 3.37 and 3.53 Å. Se5 has 1 Se at 2.43 Å, 2 Nb at 2.63 and 2.87 Å and 4 Rb at 3.51 to 4.05 Å. Se6 and Se8 have 1 Se at 2.37 to 2.40 Å, 1 Nb at 2.60 to 2.63 Å (Se–Se–Nb 63 to 64°) and 2 Rb at 3.30 to 3.55 Å. Se7 and Se9 have 1 Se at 2.37 to 2.40 Å, 2 Nb at 2.61 to 2.83 Å and 2 Rb at 3.50 to 3.80 Å. Se10 and Se11 have 1 As at 2.41 to 2.49 Å, 1 Nb at 2.65 to 2.72 Å (As–Se–Nb 87 to 91°) and 3 Rb at 3.62 to 4.06 Å. The shortest Nb–Nb distance is 3.63 Å.", "Formation energy: −0.687 eV per atom, from bcc Rb (space group Im-3m), bcc Nb (space group Im-3m), grey As (space group R-3m) and trigonal Se (space group P3_121).", "Magnetism: no moments survive from a start with parallel spins.", "Band gap (revPBE+D3): 1.14 eV, indirect, from Γ to a point near k = (0.87, 0.07, −0.53). The least direct gap is 1.22 eV, at a point near k = (0.62, 0.05, 0.39). Here k is in the reciprocal axes of the conventional cell."]}, "run_times": {"this_calculation": ["The learned potential PET-MAD, first guess at the structure, which DFT may not use (34 atoms): 11 s on 4 vCPUs (AMD EPYC).", "revPBE+D3 single point, 2 runs (34 atoms): 19 s (12 k-points, spin-polarised) and 31 s (48 k-points) on 16 vCPUs.", "revPBE+D3 relaxation (34 atoms, 12 k-points, 10 steps): 29 s on 16 vCPUs (AMD EPYC).", "revPBE+D3 single point with band energies, 3 runs (34 atoms, 12 k-points): from 31 s (bands at 30 k-points) to 74 s (bands at 59 k-points) on 16 vCPUs, summing to 2.4 min.", "s-dftd3, D3 dispersion energies at several volumes (34 atoms): 1 s on 4 vCPUs (Intel Xeon).", "Together these used 60 vCPU-minutes."]}}